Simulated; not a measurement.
{"material": "AlN/In₀.₃₁₂₅Al₀.₆₈₇₅N on GaN(0001)", "family": "junctions of wurtzite nitrides and oxides", "design": {"substrate": "GaN", "face": "0001", "first": "AlN", "second": "In0.3125Al0.6875N"}, "junction": "AlN/In₀.₃₁₂₅Al₀.₆₈₇₅N on GaN(0001)", "substrate": "GaN", "face": "0001", "method": "VASP 6.6.1, with our DFT code for larger cells. Each layer is strained to the substrate's lattice and relaxed in r²SCAN+rVV10. Its band edges are HSE06's, plus the shift that spin–orbit coupling gives the valence edge in r²SCAN. A superlattice of the two, relaxed in r²SCAN, lines them up. An alloy's conduction edge is the centre of its lowest unfolded valley. For the second layer, our DFT code then relaxed the small cell and several random ones of 256 atoms in r²SCAN+rVV10, under the same strain, and calculated their levels in HSE06. The random cells' mean edges take the place of the small cell's. They are lined up with that cell by the mean potential at their atoms. The two programs' energies are matched at the small cell's highest filled and lowest empty levels, and our DFT code's unfolded weights are scaled to match VASP's in the small cell. The superlattice, the spin–orbit shift and the structures that are shown are the small cell's.", "check_against_measurements": {"summary": "Against ten measured wurtzite junctions, all with GaN or ZnO as one side, changes in the barrier for holes were worse than predicting none. That comes from ScAlN on GaN, which missed a second-hand value (Jin et al., 2020, as quoted by Lonergan et al., 2026) by 0.79 eV. Our DFT code gives the same barrier within 0.01, and the cause is unchecked. Scandium was left out of these rules after that was seen. The other nine missed by 0.07 on average, where their measured barriers average only 0.11 and none is over 0.25, so they miss the bar too. Of four barriers for electrons, two came out at about half the measured value, and one at over twice it. Larger barriers are unchecked, and the gaps weren't scored.", "properties": {"barrier for electrons": {"bar": "missed, with only four measured junctions against the six needed, which were 0.18 eV off on barriers that average 0.33", "least_change_taken_as_resolved": "0.35 eV"}, "barrier for holes": {"bar": "missed, with an error in a change of 0.25 eV, or 0.09 without one junction with scandium, where predicting no change has 0.17 and the bar is half of that", "least_change_taken_as_resolved": "0.35 eV"}}, "failed": {"barrier for holes, counting one junction with scandium, which was then left out of the family": "an error in a change of 0.25 eV, against a bar of 0.09 and 0.17 for predicting no change"}}, "limits": "The atoms are at rest and the interfaces abrupt. Each layer is taken as coherent and uniform, whether or not it could be grown so. This method's gaps are mostly too small, by up to about 0.3 eV in cubic III–V compounds, 0.5 in cubic II–VI ones and 0.9 in ZnO, so it can close a narrow gap that is really open. On this polar face the layers' polarisation gives them fields. The barriers are the steps at the interfaces, without those. In the second layer, the small cell lines indium up in a chain, which tends to lift and split its top valence levels. That is why the edges are from larger cells. The splitting and the structures that are shown, the superlattice's too, have the chain, and aren't the random alloy's. The random cells' standard errors are only from the scatter between them, and their edges aren't known to have converged with their size. In the second layer, the highest level of some random cells is a tail state with little of Γ's weight, and their band itself lies lower. The line-up is the mean over two cuts of the alloy's cell, of which the first is shown. The check against measurements was made without the larger cells, so it doesn't test that step.", "definition": "A barrier is the step in energy that a carrier meets in passing from the first layer into the second, as the mean of the superlattice's two interfaces. For electrons it is the second layer's conduction edge less the first's, and for holes the first layer's valence edge less the second's.", "barriers_eV": {"HSE06": {"electrons": -1.605, "holes": -0.274}, "HSE06 with spin–orbit coupling": {"electrons": -1.605, "holes": -0.271}}, "alignment_as_calculated": "of type I, with both carriers in the second layer, though its smaller barrier is near enough to zero for the method's error to change the type", "fields_along_0001_in_the_superlattices_layers_MV_per_cm": [8.0, -6.3], "first_layer": {"material": "AlN", "cell": "four atoms", "unstrained_a_by_Vegards_law_A": 3.102, "mean_strain_in_plane_percent": 2.58, "strain_along_growth_axis_percent": -1.56, "mean_tensile_stress_in_plane_GPa": 11.5, "mean_bond_lengths_A": {"Al–N": 1.913}, "band_gap_eV": {"HSE06": 5.08, "HSE06 with spin–orbit coupling": 5.08}, "HSE06_valleys_above_conduction_edge_eV": {"Γ": [0.0], "U": [1.04, 1.04, 1.04], "K": [1.26], "M": [1.55, 1.55, 1.55]}, "r2SCAN_splitting_of_top_two_valence_bands_eV": 0.531, "structure_before_relaxing": {"cell_A": [[3.182, 0.0, 0.0], [-1.591, 2.756, 0.0], [0.0, 0.0, 4.895]], "symbols": ["Al", "N", "Al", "N"], "positions_A": [[0.0, 1.837, 1.224], [0.0, 1.837, 3.059], [1.591, 0.919, 3.671], [1.591, 0.919, 0.612]]}, "structure_after_relaxing": {"cell_A": [[3.182, 0.0, 0.0], [-1.591, 2.756, 0.0], [0.0, 0.0, 4.892]], "symbols": ["Al", "N", "Al", "N"], "positions_A": [[0.0, 1.837, 1.189], [-0.0, 1.837, 3.092], [1.591, 0.919, 3.635], [1.591, 0.919, 0.646]]}}, "second_layer": {"material": "In0.3125Al0.6875N", "cell": "one special quasirandom structure of 32 atoms, and 12 random cells of 256 for its edges", "unstrained_a_by_Vegards_law_A": 3.24, "mean_strain_in_plane_percent": -1.79, "strain_along_growth_axis_percent": 1.56, "mean_tensile_stress_in_plane_GPa": -6.6, "mean_bond_lengths_A": {"Al–N": 1.904, "In–N": 2.098}, "band_gap_eV": {"HSE06": 3.202, "HSE06 with spin–orbit coupling": 3.204}, "standard_errors_of_the_random_cells_mean_eV": {"valence_edge": 0.03, "conduction_edge": 0.014, "gap": 0.041}, "small_cells_HSE06_valleys_above_its_own_conduction_edge_eV": {"Γ": [0.0], "U": [1.99, 1.97, 1.98], "K": [2.48], "M": [2.93, 2.83, 2.87]}, "small_cells_r2SCAN_splitting_of_top_two_valence_bands_by_strain_and_its_low_symmetry_eV": 0.048, "small_cells_own_highest_level_above_the_valence_edge_eV": 0.285, "structure_before_relaxing": {"cell_A": [[6.364, 0.0, 0.0], [-3.182, 5.511, 0.0], [0.0, 0.0, 10.517]], "symbols": ["In", "N", "Al", "N", "In", "N", "Al", "N", "In", "N", "Al", "N", "Al", "N", "Al", "N", "Al", "N", "In", "N", "Al", "N", "Al", "N", "In", "N", "Al", "N", "Al", "N", "Al", "N"], "positions_A": [[0.0, 1.837, 1.315], [0.0, 1.837, 3.287], [1.591, 0.919, 3.944], [1.591, 0.919, 0.657], [0.0, 1.837, 6.573], [0.0, 1.837, 8.545], [1.591, 0.919, 9.203], [1.591, 0.919, 5.916], [-1.591, 4.593, 1.315], [-1.591, 4.593, 3.287], [0.0, 3.674, 3.944], [0.0, 3.674, 0.657], [-1.591, 4.593, 6.573], [-1.591, 4.593, 8.545], [0.0, 3.674, 9.203], [0.0, 3.674, 5.916], [3.182, 1.837, 1.315], [3.182, 1.837, 3.287], [4.773, 0.919, 3.944], [4.773, 0.919, 0.657], [3.182, 1.837, 6.573], [3.182, 1.837, 8.545], [4.773, 0.919, 9.203], [4.773, 0.919, 5.916], [1.591, 4.593, 1.315], [1.591, 4.593, 3.287], [3.182, 3.674, 3.944], [3.182, 3.674, 0.657], [1.591, 4.593, 6.573], [1.591, 4.593, 8.545], [3.182, 3.674, 9.203], [3.182, 3.674, 5.916]]}, "structure_after_relaxing": {"cell_A": [[6.364, 0.0, 0.0], [-3.182, 5.511, 0.0], [0.0, 0.0, 10.566]], "symbols": ["In", "N", "Al", "N", "In", "N", "Al", "N", "In", "N", "Al", "N", "Al", "N", "Al", "N", "Al", "N", "In", "N", "Al", "N", "Al", "N", "In", "N", "Al", "N", "Al", "N", "Al", "N"], "positions_A": [[0.009, 1.85, 1.301], [0.125, 1.922, 3.47], [1.629, 0.939, 4.003], [1.72, 0.966, 0.509], [0.05, 1.833, 6.659], [-0.001, 1.821, 8.774], [1.614, 0.907, 9.206], [1.754, 0.856, 5.891], [-1.614, 4.586, 1.371], [-1.599, 4.587, 3.526], [0.012, 3.693, 4.078], [-0.025, 3.708, 0.419], [-1.575, 4.604, 6.581], [-1.602, 4.602, 8.51], [-0.013, 3.692, 9.158], [0.016, 3.816, 5.956], [3.161, 1.853, 1.224], [3.048, 1.931, 3.179], [4.719, 0.939, 4.03], [4.633, 0.986, 0.528], [3.177, 1.831, 6.654], [3.162, 1.834, 8.541], [4.733, 0.914, 9.197], [4.655, 0.846, 6.135], [1.605, 4.571, 1.31], [1.595, 4.445, 3.44], [3.168, 3.646, 4.045], [3.195, 3.531, 0.451], [1.594, 4.579, 6.652], [1.594, 4.582, 8.562], [3.185, 3.658, 9.139], [3.186, 3.655, 5.988]]}}, "superlattice_before_relaxing": {"cell_A": [[6.364, 0.0, 0.0], [-3.182, 5.511, 0.0], [0.0, 0.0, 30.526]], "symbols": ["Al", "N", "Al", "N", "Al", "N", "Al", "N", "Al", "N", "Al", "N", "Al", "N", "Al", "N", "Al", "N", "Al", "N", "Al", "N", "Al", "N", "Al", "N", "Al", "N", "Al", "N", "Al", "N", "Al", "N", "Al", "N", "Al", "N", "Al", "N", "Al", "N", "Al", "N", "Al", "N", "Al", "N", "In", "N", "Al", "N", "In", "N", "Al", "N", "In", "N", "Al", "N", "Al", "N", "Al", "N", "Al", "N", "In", "N", "Al", "N", "Al", "N", "In", "N", "Al", "N", "Al", "N", "Al", "N", "In", "N", "Al", "N", "In", "N", "Al", "N", "Al", "N", "In", "N", "In", "N", "Al", "N"], "positions_A": [[0.0, 1.837, 1.189], [0.0, 1.837, 3.092], [1.591, 0.919, 3.635], [1.591, 0.919, 0.646], [0.0, 1.837, 6.081], [0.0, 1.837, 7.984], [1.591, 0.919, 8.528], [1.591, 0.919, 5.538], [0.0, 1.837, 10.974], [0.0, 1.837, 12.877], [1.591, 0.919, 13.42], [1.591, 0.919, 10.431], [-1.591, 4.593, 1.189], [-1.591, 4.593, 3.092], [0.0, 3.674, 3.635], [0.0, 3.674, 0.646], [-1.591, 4.593, 6.081], [-1.591, 4.593, 7.984], [0.0, 3.674, 8.528], [0.0, 3.674, 5.538], [-1.591, 4.593, 10.974], [-1.591, 4.593, 12.877], [0.0, 3.674, 13.42], [0.0, 3.674, 10.431], [3.182, 1.837, 1.189], [3.182, 1.837, 3.092], [4.773, 0.919, 3.635], [4.773, 0.919, 0.646], [3.182, 1.837, 6.081], [3.182, 1.837, 7.984], [4.773, 0.919, 8.528], [4.773, 0.919, 5.538], [3.182, 1.837, 10.974], [3.182, 1.837, 12.877], [4.773, 0.919, 13.42], [4.773, 0.919, 10.431], [1.591, 4.593, 1.189], [1.591, 4.593, 3.092], [3.182, 3.674, 3.635], [3.182, 3.674, 0.646], [1.591, 4.593, 6.081], [1.591, 4.593, 7.984], [3.182, 3.674, 8.528], [3.182, 3.674, 5.538], [1.591, 4.593, 10.974], [1.591, 4.593, 12.877], [3.182, 3.674, 13.42], [3.182, 3.674, 10.431], [0.009, 1.85, 15.978], [0.125, 1.922, 18.147], [1.629, 0.939, 18.68], [1.72, 0.966, 15.186], [0.05, 1.833, 21.336], [-0.001, 1.821, 23.451], [1.614, 0.907, 23.884], [1.754, 0.856, 20.569], [-1.614, 4.586, 16.049], [-1.599, 4.587, 18.204], [0.012, 3.693, 18.755], [-0.025, 3.708, 15.096], [-1.575, 4.604, 21.258], [-1.602, 4.602, 23.187], [-0.013, 3.692, 23.835], [0.016, 3.816, 20.633], [3.161, 1.853, 15.901], [3.048, 1.931, 17.857], [4.719, 0.939, 18.707], [4.633, 0.986, 15.205], [3.177, 1.831, 21.331], [3.162, 1.834, 23.218], [4.733, 0.914, 23.874], [4.655, 0.846, 20.813], [1.605, 4.571, 15.987], [1.595, 4.445, 18.117], [3.168, 3.646, 18.723], [3.195, 3.531, 15.129], [1.594, 4.579, 21.329], [1.594, 4.582, 23.24], [3.185, 3.658, 23.817], [3.186, 3.655, 20.665], [0.009, 1.85, 26.544], [0.125, 1.922, 28.713], [1.629, 0.939, 29.246], [1.72, 0.966, 25.752], [-1.614, 4.586, 26.614], [-1.599, 4.587, 28.769], [0.012, 3.693, 29.321], [-0.025, 3.708, 25.662], [3.161, 1.853, 26.467], [3.048, 1.931, 28.422], [4.719, 0.939, 29.273], [4.633, 0.986, 25.771], [1.605, 4.571, 26.553], [1.595, 4.445, 28.683], [3.168, 3.646, 29.289], [3.195, 3.531, 25.695]]}, "superlattice_after_relaxing": {"cell_A": [[6.364, 0.0, 0.0], [-3.182, 5.511, 0.0], [0.0, 0.0, 30.526]], "symbols": ["Al", "N", "Al", "N", "Al", "N", "Al", "N", "Al", "N", "Al", "N", "Al", "N", "Al", "N", "Al", "N", "Al", "N", "Al", "N", "Al", "N", "Al", "N", "Al", "N", "Al", "N", "Al", "N", "Al", "N", "Al", "N", "Al", "N", "Al", "N", "Al", "N", "Al", "N", "Al", "N", "Al", "N", "In", "N", "Al", "N", "In", "N", "Al", "N", "In", "N", "Al", "N", "Al", "N", "Al", "N", "Al", "N", "In", "N", "Al", "N", "Al", "N", "In", "N", "Al", "N", "Al", "N", "Al", "N", "In", "N", "Al", "N", "In", "N", "Al", "N", "Al", "N", "In", "N", "In", "N", "Al", "N"], "positions_A": [[0.024, 1.845, 1.217], [0.019, 1.841, 3.096], [1.593, 0.915, 3.656], [1.611, 0.936, 0.591], [-0.0, 1.837, 6.076], [0.001, 1.838, 7.956], [1.591, 0.918, 8.51], [1.593, 0.913, 5.532], [-0.001, 1.826, 10.953], [-0.003, 1.821, 12.838], [1.606, 0.921, 13.385], [1.589, 0.918, 10.388], [-1.59, 4.597, 1.161], [-1.592, 4.596, 3.059], [0.001, 3.676, 3.642], [0.006, 3.673, 0.629], [-1.587, 4.591, 6.09], [-1.588, 4.59, 7.967], [0.003, 3.672, 8.522], [-0.002, 3.676, 5.522], [-1.597, 4.595, 10.945], [-1.602, 4.599, 12.824], [-0.006, 3.673, 13.343], [0.002, 3.671, 10.408], [3.173, 1.844, 1.241], [3.172, 1.844, 3.111], [4.779, 0.917, 3.624], [4.773, 0.922, 0.803], [3.187, 1.835, 6.075], [3.184, 1.835, 7.956], [4.775, 0.916, 8.509], [4.777, 0.917, 5.513], [3.183, 1.833, 10.934], [3.183, 1.832, 12.804], [4.755, 0.93, 13.406], [4.775, 0.916, 10.386], [1.598, 4.573, 1.215], [1.598, 4.578, 3.094], [3.188, 3.677, 3.654], [3.182, 3.653, 0.598], [1.592, 4.594, 6.075], [1.59, 4.591, 7.956], [3.181, 3.673, 8.511], [3.188, 3.677, 5.531], [1.597, 4.597, 10.955], [1.6, 4.602, 12.84], [3.187, 3.655, 13.376], [3.18, 3.673, 10.39], [0.018, 1.842, 16.078], [0.124, 1.916, 18.239], [1.63, 0.93, 18.729], [1.715, 0.978, 15.262], [0.049, 1.833, 21.341], [-0.004, 1.823, 23.463], [1.613, 0.908, 23.868], [1.756, 0.853, 20.615], [-1.598, 4.588, 16.091], [-1.598, 4.583, 18.259], [0.009, 3.694, 18.802], [-0.016, 3.674, 15.175], [-1.579, 4.603, 21.276], [-1.608, 4.604, 23.201], [-0.017, 3.696, 23.817], [0.014, 3.82, 20.679], [3.162, 1.85, 15.972], [3.042, 1.924, 17.925], [4.712, 0.93, 18.743], [4.647, 0.996, 15.303], [3.177, 1.834, 21.348], [3.158, 1.84, 23.233], [4.728, 0.915, 23.857], [4.653, 0.846, 20.853], [1.6, 4.571, 16.04], [1.592, 4.438, 18.178], [3.167, 3.644, 18.759], [3.196, 3.528, 15.244], [1.596, 4.579, 21.344], [1.594, 4.583, 23.255], [3.182, 3.661, 23.812], [3.185, 3.654, 20.701], [0.005, 1.853, 26.472], [0.12, 1.927, 28.632], [1.602, 0.958, 29.202], [1.724, 0.968, 25.736], [-1.615, 4.596, 26.588], [-1.596, 4.6, 28.752], [0.006, 3.673, 29.264], [-0.031, 3.721, 25.644], [3.155, 1.856, 26.442], [3.037, 1.932, 28.398], [4.728, 0.957, 29.203], [4.621, 0.988, 25.757], [1.597, 4.577, 26.521], [1.582, 4.454, 28.661], [3.163, 3.653, 29.217], [3.192, 3.536, 25.696]]}, "run_times": ["r²SCAN+rVV10 relaxation of the 32-atom cell in our DFT code (32 atoms): 37 s on 16 vCPUs (Intel Xeon).", "HSE06 levels of the 32-atom cell in our DFT code (32 atoms): 17 s on 16 vCPUs (AMD EPYC).", "r²SCAN+rVV10 relaxation of a random cell of 256 atoms in our DFT code, 12 runs (256 atoms): 102 to 631 s each on 32 vCPUs (AMD EPYC, Intel Xeon).", "HSE06 levels of a random cell of 256 atoms in our DFT code, 6 runs (256 atoms): 110 to 306 s each on 32 vCPUs (AMD EPYC, Intel Xeon).", "HSE06 levels of a random cell of 256 atoms in our DFT code, 6 runs (256 atoms): 15 to 17 s each on one H100."]}